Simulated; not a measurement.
{"title": "La dissolved in MoP", "series": ["Guests in MoP, on the Mo site", "La in conducting borides, oxides and phosphides, on a metal's site"], "method": "Plane-wave PAW DFT in our DFT code, in a neutral periodic cell of the ideal crystal, of fixed size, at 0 K, with no zero-point energy or spin–orbit coupling. The learned potentials PET-MAD-S 1.6 and PET-OMat-S 1.0 proposed starting structures, and give none of the values. r²SCAN relaxed them with quicker settings: a 2×2×2 k-mesh, a smearing of 0.2 eV, coarser grids, larger cores for a host's late metals, and plane waves that fade out around 390 eV. r²SCAN's energies are single points at those structures, on a 5×5×5 mesh (interpolated from a coarser one) with that cutoff at 450 eV and a search for lower electronic and magnetic states, and are extrapolated from a smearing of 0.1 eV to none. PBEsol, RPBE and optB86b-vdW gave single points on the coarse mesh, with spin only where r²SCAN has moments and with those structures stretched to each one's own lattice, and take r²SCAN's correction for the mesh.", "definitions": "A solution energy is that of putting one guest atom in the crystal, and is positive where that costs energy. The guest comes from double hexagonal close-packed La. A removed host atom goes to a reservoir at either of two limits. Each is where the host meets that pure element (body-centred cubic Mo; black P) or, if that comes first, where the other element's vacancies cost nothing. Each method has its own limits, which are named as in r²SCAN. These are outer bounds, which ignore antisites, the host's other compounds and any that the guest would form. A relaxation volume is by how much the defect would swell the crystal at a fixed shape (which the bulk modulus also assumes), from the cell's pressure. The strain energy is roughly what that swelling would take off the solution energy, and hasn't been taken off. A route's highest saddle includes the making of any vacancy, and so is its activation energy in equilibrium, along its easiest direction. Routes and sites that aren't listed aren't compared, and may be lower.", "known_errors": "These solution energies haven't been checked against measurements. In compounds, activation energies were on average 51% off the measured ones, and 9 of 10 were too high. That misses our mark for the values. In tests, a final mesh 1.6 times as dense moved 9 solution energies by 0.03 eV on average (0.9% of their size, and 0.06 eV at most). Cells of twice the size moved 15 solution energies by 0.05 eV on average (1.4% of their size, and 0.19 eV at most). VASP in our DFT code's place moved 9 solution energies by 0.01 eV on average (0.3% of their size, and 0.03 eV at most).", "doubts": ["Some of these results are doubtful; see the notes after them."], "host": {"name": "MoP", "structure": "WC type", "space_group": "P-6m2 (187)", "r²SCAN lattice constants, Å": [3.236, 3.236, 3.181], "r²SCAN bulk modulus, GPa": 233, "supercell": "128 sites, at least 12.73 Å from their images", "formation energy, eV per atom": {"r²SCAN": -0.71, "PBEsol": -0.76, "RPBE": -0.63, "optB86b-vdW": -0.69}, "r²SCAN mean Bader charges, e": {"Mo": 0.81, "P": -0.81}, "r²SCAN chemical potentials, in eV from the pure elements'": {"Mo-rich": {"Mo": 0.0, "P": -1.41}, "P-rich": {"Mo": -1.41, "P": 0.0}}}, "sites": {"on the Mo site": {"solution energy, eV": {"against pure Mo": {"r²SCAN": 2.77, "PBEsol": 2.86, "RPBE": 2.59, "optB86b-vdW": 2.55}, "Mo-rich": {"r²SCAN": 2.77, "PBEsol": 2.86, "RPBE": 2.59, "optB86b-vdW": 2.55}, "P-rich": {"r²SCAN": 1.35, "PBEsol": 1.34, "RPBE": 1.34, "optB86b-vdW": 1.18}}, "agreement": "r²SCAN, PBEsol, RPBE and optB86b-vdW put its value against pure Mo from 2.55 to 2.86 eV, a spread of 11% of r²SCAN's value.", "in r²SCAN": {"guest's nearest atoms' distances, Å": {"P": [2.66, 2.66, 2.66, 2.66, 2.66, 2.66], "Mo": [3.23, 3.23, 3.3, 3.3, 3.3, 3.3, 3.31, 3.31]}, "guest's Bader charge, e": 1.28, "guest's Bader volume, Å³": 16.9, "guest's moment, μB": 0.0, "relaxation volume, Å³": 20.2, "those distances in the perfect crystal, Å": {"P": [2.45, 2.45, 2.45, 2.45, 2.45, 2.45], "Mo": [3.18, 3.18]}, "guest's distance from the site, Å": 0.0, "largest move of a host atom, Å": 0.21, "strain energy of the fixed cell, eV": 0.16, "atoms around the guest (x y z from it, Å)": "P -1.75 -1.01 1.73; P 1.75 -1.01 -1.73; P 1.75 -1.01 1.73; P -1.75 -1.01 -1.73; P 0.00 2.02 -1.73; P 0.00 2.02 1.73; Mo 0.00 0.00 -3.23; Mo 0.00 0.00 3.23; Mo -1.65 -2.86 0.00; Mo 1.65 2.86 0.00; Mo -3.30 0.00 0.00; Mo -1.65 2.86 0.00; Mo 1.66 -2.86 0.00; Mo 3.31 0.00 0.00"}}}, "compared": {"Mo-rich": {"each route's highest saddle over the guest on its lowest site, eV": {"by Mo vacancies": {"r²SCAN": 5.79, "PBEsol": 6.06, "RPBE": 5.37, "optB86b-vdW": 5.72}}}, "P-rich": {"each route's highest saddle over the guest on its lowest site, eV": {"by Mo vacancies": {"r²SCAN": 4.38, "PBEsol": 4.53, "RPBE": 4.12, "optB86b-vdW": 4.35}}}}, "notes_on_the_results": {"doubts": ["The route by Mo vacancies has doubts, which its own record lists."]}, "run_times": ["r²SCAN relaxation of the perfect supercell, in our DFT code (128 atoms): 72 s on 16 vCPUs (AMD EPYC).", "r²SCAN single points at the full cutoff, on the fine mesh with a search for lower electronic states, and on the coarse mesh, in our DFT code (128 atoms): 1,116 s on 16 vCPUs (Intel Xeon).", "single points in PBEsol, RPBE, optB86b-vdW, in our DFT code (128 atoms): 131 s on 8 vCPUs (AMD EPYC).", "relaxations of a reference crystal or molecule in each functional, in our DFT code, 8 runs (1 to 8 atoms): 5 to 62 s each on 8 vCPUs (AMD EPYC).", "a search for single sites' forms with the learned potential PET-OMat-S 1.0, which only proposes structures (128 atoms): 42 s on 4 vCPUs (Intel Xeon).", "r²SCAN relaxations of one site, in our DFT code (128 atoms): 136 s on 8 vCPUs (AMD EPYC 9755).", "r²SCAN single points at the full cutoff, on the fine mesh with a search for lower electronic states, and on the coarse mesh, in our DFT code (128 atoms): 38 s on one H100.", "single points in PBEsol, RPBE, optB86b-vdW, in our DFT code (128 atoms): 15 s on one H100."]}